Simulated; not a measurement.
{"formula": "Yb2In", "space_group": "Pnma", "property": "relaxed structure and formation energy", "method": {"name": "r²SCAN", "program": "our DFT code", "known_error": "On alloys and other crystals with few anions or none in our tests, it missed measured formation enthalpies by 0.05 eV per atom and volumes by 1.5% on average. Its competing phases and elements may have used any of our builds. Put on one zero, their energies agreed within 0.13 meV per atom in nine of ten, but about one magnetic run in fifty ended in another state."}, "notes": ["A learned potential took the relaxation's first steps, and DFT finished it. No distortion of lower symmetry was looked for, except any that an order of spins or orbitals brings, so the crystal may be unstable against one.", "The hull is built from a list of measured and predicted phases of these elements, in the same method. Most of those were relaxed by a learned potential and then loosely by DFT, which in a few left the potential's cell as it was.", "The states at the Fermi level are averaged over about 0.1 eV.", "A label such as Yb1 counts that element's sites, in the structure's order.", "The formation energy is relative to fcc Yb and tetragonal In.", "r²SCAN binds trivalent Yb too weakly, by about 0.6 eV for each Yb atom beyond its usual error, and divalent YbCl₂ by 0.4, in our tests against measurement. It also puts Yb's filled 4f levels too high, which narrows the gap of a compound of divalent Yb or closes it."], "caution": "Some of these results are doubtful; see the notes after them.", "values": {"formation_energy_eV_per_atom": -0.486, "energy_above_hull_meV_per_atom": 0, "cohesive_energy_eV_per_atom": 2.64, "band_gap_eV": 0.0, "states_at_fermi_level_per_eV_per_atom": 1.49, "unenhanced_sommerfeld_coefficient_mJ_per_K2_per_mol_of_atoms": 3.52, "density_g_per_cm3": 8.77, "volume_Å3_per_atom": 29.08, "magnetic_order": "none", "formation_energy_with_spin_orbit_eV_per_atom": -0.503, "band_gap_with_spin_orbit_eV": 0.0, "states_at_fermi_level_with_spin_orbit_per_eV_per_atom": null, "dimensions_of_bonding": 3, "is_polar": false, "nearest_neighbours_Å": {"Yb–In": 3.15}, "neighbours": {"Yb1": "5 In (2 at 3.31, 1 at 3.32 and 2 at 3.61 Å) and 8 Yb at 3.53 to 3.66 Å", "Yb2": "5 In (4 at 3.15 to 3.23 and 1 at 3.71 Å) and 6 Yb at 3.55 to 3.66 Å", "In": "10 Yb at 3.15 to 3.71 Å"}, "lowest_mixture_of_other_formulas": [{"formula": "Yb8In3", "space_group": "R-3c", "share_of_atoms": 0.733, "formation_energy_eV_per_atom": -0.399, "structure_is_from": "the Materials Project"}, {"formula": "YbIn", "space_group": "Pm-3m", "share_of_atoms": 0.267, "formation_energy_eV_per_atom": -0.619, "structure_is_from": "the Materials Project"}], "energy_above_that_mixture_meV_per_atom": -29}, "structure": {"cell": {"a": 6.913, "b": 5.235, "c": 9.643}, "sites": [["Yb", "4c", 0.0287, 0.25, 0.2121], ["Yb", "4c", 0.1856, 0.25, 0.571], ["In", "4c", 0.2207, 0.25, 0.8971]], "relaxed_in": "r²SCAN", "before_relaxation": {"source": "a calculated one from the Materials Project", "space_group": "Pnma", "cell": {"a": 7.198, "b": 5.323, "c": 9.915}, "sites": [["Yb", "4c", 0.0281, 0.25, 0.2018], ["Yb", "4c", 0.1718, 0.25, 0.5685], ["In", "4c", 0.2259, 0.25, 0.891]]}}, "measured": ["Measurements find no magnetic order, down to 5 K, by magnetisation measurements (Guillou et al., Physical Review Materials, 2020)."], "notes_on_the_results": {"notes": ["One compound that might be among its lowest competing phases, Yb₂₈In₁₁ (structure by analogy, space group Imm2, with 39 atoms in its primitive cell), went uncalculated, so the energy above the hull may be too low.", "The values with spin–orbit coupling rest on a further run, with no atom moved. All the others leave it out. In our tests on six compounds, our DFT code and VASP differed by 0.01 eV per atom on average in the coupling's effect on the formation energy. The states vary steeply with energy near the Fermi level, so their average can be far from the density at that level itself.", "Another structure of this formula, one built by analogy with a form of Lu₂In, in space group P6_3/mmc, lies 12 meV per atom above the crystal.", "The relaxed crystal is itself among the listed phases, one from the Materials Project, and the Materials Project or the COD lists a sample in its space group.", "No lower state came from starting with parallel or opposed spins."]}, "run_times": {"relaxation_and_ground_state": ["Our DFT code, r²SCAN single point, 9 runs (12 atoms): from 18 s (96 k-points, light settings) to 64 s (96 k-points, spin-polarised, light settings) on 4 vCPUs (AMD EPYC), summing to 6.4 min.", "Our DFT code, r²SCAN single point, 2 runs (12 atoms): 13 s (280 k-points) and 14 s (96 k-points, spin-polarised, light settings) on 16 vCPUs (AMD EPYC).", "Our DFT code, r²SCAN relaxation, 2 runs (12 atoms): 15 s (120 k-points, 2 steps) and 17 s (96 k-points, 6 steps) on 16 vCPUs (AMD EPYC).", "Our DFT code, r²SCAN single point with band energies (12 atoms, 120 k-points, bands at 150 k-points): 20 s on 16 vCPUs (AMD EPYC).", "Our DFT code, r²SCAN single point with density of states (12 atoms, 64 k-points, 512-point k-mesh for the density of states): 18 s on 16 vCPUs (AMD EPYC).", "Our DFT code, r²SCAN+SOC single point with density of states (12 atoms, 64 k-points, 512-point k-mesh for the density of states): 62 s on 16 vCPUs (AMD EPYC).", "Together these used 68 vCPU-minutes."]}}